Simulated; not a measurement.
{"formula": "Bi2SeS2", "space_group": "Immm", "property": "barrier to an ion's migration", "of": {"ion": "Bi", "charge": 3, "mechanism": "interstitial", "path": "the easiest"}, "method": {"name": "r²SCAN+rVV10 in a supercell, on paths from nudged elastic bands in the learned potential PET-MAD", "program": "The DFT code, with UPET 0.3.1 and ASE 3.30 for the paths", "known_error": "For insulators' own interstitials we have compared only four barriers with measurements, and plain r²SCAN was 0.2 to 0.4 eV too low for F in three fluorites, and 0.06 for Ag in AgBr."}, "notes": ["The barrier is the least energy, above the lowest form of one isolated interstitial, at which the hops that were found join into an endless path. The energy to make the interstitial, its binding to other defects, and zero-point motion are left out.", "The potential's own figures and the hops' lengths come from structures that the learned potential PET-MAD relaxed and DFT didn't. The potential was trained on r²SCAN, and has no notion of charge.", "DFT starts each form from the potential's structure, and can relax it into another, so two forms with one energy in DFT may have become the same.", "Within one search, any second potential only recalculates the energies, with no atom moved, and its figures aren't given here.", "The search follows a limited number of forms and hops, and can miss a lower path.", "Fixed settings of the search for hops, unless a run says otherwise: BFGS relaxes the defect's forms to 0.015 eV/Å or for 150 steps, whichever comes first. Each hop is first relaxed halfway along, in up to 5 of the roomiest ways past the atoms in between. Only hops that may bear on a barrier, and a few more, get a band, by one of those ways. Another way gets one only if its middle lies below that band's top, so a lower way can be missed. A band starts with 5 to 9 images between its ends, and has springs of 1 eV/Å² and the improved tangent. FIRE moves it to 0.3 eV/Å or for 25 steps, and then, with its top image climbing and looser limits for the others, to 0.04 eV/Å or for 80 steps. A band that passes a resting place is split there. A top image that hasn't settled is then moved on its own, by BFGS. A hop is given up if its ends relax to other places, if over 0.12 eV/Å is left on its top image, or if an atom jumps over 2.2 Å between images. In a larger cell BFGS relaxes each form and saddle to 0.01 eV/Å or for 110 steps, with a saddle kept from moving along its unstable mode, or along its band if none is found. It counts as lost there if its fastest atom's distance to one of its 4 nearest neighbours changes by over 0.3 Å. Any band still running 120 minutes into the search is stopped, and so is any relaxation at 180 minutes.", "Fixed settings of the denser bands in PET-MAD: up to 12 hops that still have no saddle, and may decide the easiest path or the barrier that was asked for, get such bands from two starts, and keep the lower. Those have 7 to 35 images between their ends, whatever number the run has set, and springs of 5 eV/Å². FIRE moves them whole for up to 250 steps, and only then do their top images climb, by BFGS. They are given up 220 minutes into the search, and in this potential the search's other two limits on time are 180 minutes longer than usual.", "Fixed settings of DFT's correction of a hop: it takes up to 10 quasi-Newton steps, which start from the potential's force constants and move no atom over 0.2 Å. They end once the next is predicted to change the energy by under 0.02 eV, or 0.06 after the last that is allowed, and that change is added. A saddle whose first forces reach 0.15 eV/Å (rms) is also tested by a step off it, if any step is left.", "The values leave out spin–orbit coupling.", "The remaining notes are on the crystal's structure and ground state.", "The ground state's two gaps alone don't show whether spin–orbit coupling has inverted the bands.", "Without spin–orbit coupling, the gap in r²SCAN+rVV10 of a compound of Pb, Bi or Po can be far wider than the real one, as it is in PbTe and Bi₂Te₃.", "With spin–orbit coupling a gap in r²SCAN+rVV10 is usually too narrow, unless the bands are inverted, so it needn't be nearer the real one than the gap without."], "caution": "Some of these results are doubtful; see the notes after them.", "structure": {"cell": {"a": 4.083, "b": 5.559, "c": 12.976}, "sites": [["Bi", "4i", 0, 0, 0.1607], ["Se", "2b", 0, 0.5, 0.5], ["S", "4j", 0.5, 0, 0.3082]], "relaxed_in": "r²SCAN+rVV10", "starting_structure": "a calculated one from the Alexandria database"}, "values": {"barrier_eV": 0.37, "path_crosses_the_crystal": "along a", "hops_calculated_in_DFT": [{"between": "form A and form B", "length_Å": 2.03, "direction": "along a", "saddle_above_the_lowest_form_eV": 0.37}], "energy_above_the_lowest_form_eV": {"form A": 0.0, "form B": 0.0}, "neighbours_of_the_moving_ion": {"at_the_limiting_saddle": "2 S at 2.74 Å and 2 Se at 2.84 Å", "nearest_other_atom_there": "Se at 3.74 Å", "nearest_S_there_had_they_not_moved": "2.69 Å"}, "by_the_learned_potential_alone": {"barrier_without_size_correction_eV": null, "energies_along_the_limiting_hop_without_size_correction_eV": [0.0, 0.07, 0.24, 0.38, 0.33, 0.24, 0.19], "limiting_hop_bows_by_Å": 0.0}}, "ground_state": {"method": "r²SCAN+rVV10", "program": "dft", "energy_above_hull_meV_per_atom": 81, "magnetic_order": "none"}, "notes_on_the_results": {"notes": ["The supercell has 45 atoms and repeats every 12.2 Å, with the crystal's lattice held. The interstitial is made by adding Bi³⁺, against a uniform background charge, so no polaron goes with it. A real interstitial may take a lower charge than that.", "As the potential relaxes it in this supercell, without DFT, the interstitial can rest in several forms. Form A is at (0.00, 0.00, 0.50), with 4 S at 2.91 to 3.03 Å and 2 Se at 2.94 Å. Form B, which is 0.18 eV higher, is at (0.00, 0.50, 0.00), with 2 S at 2.71 Å and 4 Se at 3.01 Å.", "The barrier isn't corrected for the strain between the defect and its periodic copies, which is often worth 0.1 eV. The potential's correction, from a cell of 270 atoms (21.1 Å), wasn't applied, since its energies shift there against each other by up to 0.25 eV, which is more than strain would explain, so the cell's size may matter more than usual. With the larger cell's energies, the potential's own barrier would go from 0.38 to 0.63 eV. No elastic band was run there, and its forms and saddles were only relaxed again, so one of them may have turned into another.", "On the potential's interstitial and saddle, r²SCAN+rVV10 found forces of 0.22 eV/Å (rms). Relaxing them in r²SCAN+rVV10 moved atoms by up to 0.33 Å. That took 6 steps for the interstitial and 1 step for the saddle.", "Of 13 candidate hops, the potential has a finished band for 10. With no correction for the cell's size, it has the limiting hop's top at 0.38 eV. The lowest hops that this calculation left to the potential are one from form B to form B, of 5.56 Å along b, with its top at 1.09 eV; one from form A to form B, in which 2 atoms move, but not in step, by 4.85 and 4.02 Å, at 1.11 eV; one from form B to form B, in which 2 atoms move, but not in step, by 5.37 and 3.46 Å, at 1.13 eV. Those with no finished band include one from form A to form B, in which 2 atoms move, by 5.99 and 5.35 Å, whose roughly relaxed middle lies at 0.65 eV.", "No barrier is given for all three directions, since DFT didn't settle the saddle in 10 steps from the learned potential's structure.", "The potential's own barrier has no value, since the top of a hop that may decide the barrier changes from 0.38 to 0.63 eV between supercells of 45 and 270 atoms. Taken as they stand, its energies give 0.38 eV in this supercell.", "The remaining notes are on the crystal's structure and ground state.", "Another structure of this formula, one built by analogy with a form of Bi₂Te₂Se, in space group R-3m, lies 39 meV per atom below the crystal."]}, "run_times": {"this_property": ["The learned potential PET-MAD, relaxations and nudged elastic bands for an interstitial's hops, then single points of the smaller cell in PET-OMat (46 atoms, at least 10 paths, minima and saddles relaxed again with 271 atoms): 2.1 h on 16 vCPUs (AMD EPYC).", "The learned potential PET-MAD, finite-difference Hessian to precondition DFT's steps, 3 runs (46 atoms): 40 to 49 s each on 4 vCPUs (AMD EPYC), summing to 2.2 min.", "r²SCAN+rVV10 single point, 13 runs (46 atoms, 1 k-point, charged cell): 19 to 30 s each on 4 vCPUs (AMD EPYC), summing to 5.0 min.", "Together these used 34 vCPU-hours."]}}